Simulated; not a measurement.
{"formula": "Bi2B8O15", "space_group": "P2_1", "property": "phonon spectrum", "method": {"name": "harmonic phonons by finite displacements in r²SCAN", "program": "The DFT code for the forces and phonopy 4.13 for the interpolation, with our own scripts for the force constants and sums", "known_error": "In our tests of r²SCAN on insulators without moments, the highest optical frequency at Γ, without any longitudinal shift, was typically 1.3% from the measured one (91 crystals) and the entropy at 298 K 1.2% (62), with nine in ten within about 6 and 4%, but one soft polar mode was 30% too low."}, "notes": ["The force constants are from frozen waves at 8 distinct wavevectors, on a superlattice that is at least 8 Å across.", "The LO–TO splitting is from Born charges and ε∞ found by perturbation theory with r²SCAN.", "The optical frequencies at Γ are without the shift of the longitudinal modes.", "The sums over the modes are given whether or not the crystal survives to each temperature, and leave out anharmonicity and thermal expansion.", "An instability between the calculated wavevectors could be missed, as could a weak one to a uniform strain.", "The Debye temperature is that of a Debye spectrum with the same mean frequency, and can lie far from the usual one, which rests on the sound waves.", "The dispersion's lines are in the reciprocal axes of the conventional cell, and run from Γ up to the wave that doubles the primitive cell. A point with * is interpolated, which is least sure for the lowest branches, and can make a real mode imaginary. At ζ = 0 the longitudinal modes have their shift for that direction. On a superlattice under 10 Å across, a low mode with * can be off by half or more, as one was in our test of HfVGe. Only the lowest and the highest modes are listed, and … stands for the rest.", "Wavevectors q are in the reciprocal axes of the conventional cell.", "The vibrations are calculated without spin–orbit coupling, which can shift them with such heavy atoms.", "The remaining notes are on the crystal's structure and ground state.", "With spin–orbit coupling a gap in r²SCAN is usually too narrow, so it needn't be nearer the real one than the gap without."], "caution": "Some of these results are doubtful; see the notes after them.", "structure": {"cell": {"a": 4.324, "b": 22.235, "c": 6.489, "beta": 105.02}, "sites": [["Bi", "2a", 0.112, 0, 0.3948], ["Bi", "2a", 0.3243, 0.1366, 0.165], ["B", "2a", 0.0442, 0.3204, 0.2809], ["B", "2a", 0.0658, 0.2944, 0.9301], ["B", "2a", 0.072, 0.1385, 0.5827], ["B", "2a", 0.1153, 0.2513, 0.588], ["B", "2a", 0.1876, 0.8861, 0.0107], ["B", "2a", 0.216, 0.4979, 0.2349], ["B", "2a", 0.349, 0.6354, 0.2017], ["B", "2a", 0.3632, 0.9958, 0.9821], ["O", "2a", 0.0867, 0.3063, 0.4884], ["O", "2a", 0.0995, 0.096, 0.4169], ["O", "2a", 0.1048, 0.1987, 0.4852], ["O", "2a", 0.1109, 0.0021, 0.7825], ["O", "2a", 0.1124, 0.8441, 0.1482], ["O", "2a", 0.1177, 0.8723, 0.7951], ["O", "2a", 0.1543, 0.2522, 0.8064], ["O", "2a", 0.1601, 0.2838, 0.1468], ["O", "2a", 0.1728, 0.641, 0.9963], ["O", "2a", 0.2435, 0.6344, 0.3805], ["O", "2a", 0.3251, 0.1304, 0.7819], ["O", "2a", 0.3209, 0.4971, 0.0551], ["O", "2a", 0.3242, 0.9378, 0.0918], ["O", "2a", 0.3392, 0.0405, 0.1433], ["O", "2a", 0.3933, 0.4944, 0.4403]], "relaxed_in": "r²SCAN", "starting_structure": "a calculated one from the Materials Project"}, "values": {"has_imaginary_modes": null, "highest_frequency_cm-1": 1558, "optical_frequencies_at_gamma_cm-1": [15, 29, 29, 35, 47, 50, 55, 62, 65, 72, 74, 86, 86, 102, 109, 116, 120, 125, 129, 139, 140, 145, 151, 155, 158, 167, 169, 170, 172, 178, 183, 185, 186, 191, 193, 197, 199, 211, 213, 225, 226, 232, 243, 317, 320, 325, 329, 342, 343, 366, 372, 377, 382, 396, 398, 402, 404, 419, 421, 441, 447, 466, 470, 516, 521, 537, 549, 582, 587, 596, 603, 611, 615, 644, 645, 659, 664, 667, 669, 674, 677, 678, 680, 685, 686, 688, 688, 695, 697, 700, 702, 708, 712, 723, 723, 733, 738, 756, 759, 804, 805, 834, 860, 895, 905, 929, 949, 956, 966, 970, 972, 977, 983, 985, 989, 991, 999, 1063, 1064, 1082, 1083, 1092, 1093, 1214, 1214, 1244, 1244, 1252, 1253, 1259, 1259, 1368, 1368, 1380, 1381, 1385, 1393, 1398, 1398, 1404, 1408, 1438, 1471, 1474, 1523, 1540, 1555], "highest_longitudinal_frequency_at_gamma_cm-1": 1558, "frequencies_at_zone_boundary_cm-1": {"q = (0, 1/2, 0)": [6, 6, 19, 19, 24, 24, 42, 42, 52, 52, 64, 64, 72, 72, 86, 86, 107, 107, 118, 118, 127, 127, 139, 139, 151, 151, 158, 158, 168, 168, 172, 172, 181, 181, 186, 186, 193, 193, 199, 199, 213, 213, 225, 225, 239, 239, 318, 318, 327, 327, 343, 343, 368, 368, 380, 380, 397, 397, 403, 403, 420, 420, 444, 444, 468, 468, 519, 519, 543, 543, 585, 585, 599, 599, 614, 614, 645, 645, 664, 664, 669, 669, 675, 675, 680, 680, 685, 685, 688, 688, 697, 697, 701, 701, 710, 710, 724, 724, 736, 736, 758, 758, 805, 805, 858, 858, 900, 900, 951, 951, 964, 964, 972, 972, 983, 983, 990, 990, 1004, 1004, 1063, 1063, 1083, 1083, 1093, 1093, 1214, 1214, 1244, 1244, 1252, 1252, 1259, 1259, 1368, 1368, 1381, 1381, 1390, 1390, 1398, 1398, 1410, 1410, 1470, 1470, 1523, 1523, 1555, 1555], "q = (1/2, 0, 0)": [27, 31, 43, 54, 66, 68, 72, 76, 78, 79, 88, 90, 92, 96, 106, 108, 109, 109, 116, 116, 122, 126, 129, 131, 134, 136, 154, 154, 160, 161, 174, 175, 179, 180, 208, 218, 220, 222, 231, 239, 247, 252, 256, 257, 267, 269, 321, 322, 362, 364, 368, 369, 388, 388, 401, 404, 425, 428, 439, 444, 462, 466, 492, 493, 506, 511, 525, 525, 527, 527, 543, 544, 547, 550, 556, 558, 584, 596, 614, 618, 642, 645, 651, 662, 662, 665, 669, 673, 674, 677, 684, 686, 687, 693, 705, 710, 748, 748, 772, 774, 802, 803, 812, 820, 861, 873, 876, 879, 884, 896, 913, 926, 949, 952, 963, 964, 969, 971, 983, 986, 1060, 1060, 1144, 1144, 1157, 1158, 1213, 1213, 1256, 1256, 1281, 1289, 1310, 1323, 1368, 1368, 1384, 1386, 1387, 1397, 1398, 1399, 1402, 1412, 1435, 1445, 1453, 1456, 1529, 1529], "q = (1/2, 1/2, 0)": [29, 29, 51, 51, 67, 67, 75, 75, 78, 78, 87, 87, 93, 93, 107, 107, 109, 109, 116, 116, 125, 125, 130, 130, 136, 136, 154, 154, 161, 161, 175, 175, 179, 179, 211, 211, 221, 221, 236, 236, 249, 249, 257, 257, 268, 268, 322, 322, 363, 363, 369, 369, 388, 388, 402, 402, 426, 426, 441, 441, 464, 464, 492, 492, 509, 509, 525, 525, 527, 527, 544, 544, 549, 549, 557, 557, 590, 590, 617, 617, 644, 644, 654, 654, 664, 664, 672, 672, 675, 675, 686, 686, 690, 690, 708, 708, 748, 748, 773, 773, 802, 802, 815, 815, 867, 867, 878, 878, 888, 888, 920, 920, 951, 951, 964, 964, 969, 969, 985, 985, 1060, 1060, 1144, 1144, 1157, 1157, 1213, 1213, 1256, 1256, 1284, 1284, 1317, 1317, 1368, 1368, 1385, 1385, 1391, 1391, 1399, 1399, 1408, 1408, 1440, 1440, 1455, 1455, 1529, 1529], "q = (0, 0, 1/2)": [30, 36, 44, 47, 57, 58, 61, 64, 74, 75, 76, 79, 98, 99, 106, 109, 110, 115, 128, 129, 132, 137, 144, 144, 149, 151, 160, 162, 172, 174, 178, 182, 191, 193, 204, 204, 213, 214, 230, 231, 239, 246, 252, 256, 257, 257, 289, 295, 305, 317, 326, 333, 360, 363, 373, 375, 382, 382, 398, 398, 403, 407, 457, 457, 463, 467, 506, 508, 534, 539, 555, 560, 596, 602, 635, 636, 646, 651, 658, 662, 669, 670, 674, 675, 677, 679, 682, 684, 686, 691, 693, 696, 699, 706, 712, 712, 722, 723, 729, 731, 768, 770, 804, 804, 820, 821, 865, 865, 917, 919, 938, 941, 984, 985, 989, 990, 1012, 1019, 1030, 1034, 1080, 1081, 1094, 1094, 1096, 1097, 1216, 1216, 1243, 1243, 1251, 1252, 1301, 1302, 1334, 1336, 1369, 1370, 1394, 1398, 1427, 1437, 1446, 1452, 1486, 1489, 1511, 1525, 1535, 1549], "q = (0, 1/2, 1/2)": [32, 32, 47, 47, 57, 57, 61, 61, 75, 75, 78, 78, 98, 98, 108, 108, 113, 113, 126, 126, 135, 135, 144, 144, 150, 150, 161, 161, 173, 173, 180, 180, 192, 192, 204, 204, 213, 213, 234, 234, 239, 239, 256, 256, 257, 257, 291, 291, 311, 311, 330, 330, 362, 362, 374, 374, 382, 382, 398, 398, 405, 405, 457, 457, 465, 465, 507, 507, 536, 536, 558, 558, 599, 599, 635, 635, 648, 648, 660, 660, 669, 669, 675, 675, 680, 680, 682, 682, 686, 686, 694, 694, 704, 704, 712, 712, 723, 723, 730, 730, 769, 769, 804, 804, 821, 821, 865, 865, 918, 918, 940, 940, 985, 985, 990, 990, 1015, 1015, 1033, 1033, 1080, 1080, 1094, 1094, 1096, 1096, 1216, 1216, 1243, 1243, 1252, 1252, 1301, 1301, 1335, 1335, 1369, 1369, 1396, 1396, 1431, 1431, 1450, 1450, 1487, 1487, 1516, 1516, 1544, 1544], "q = (1/2, 0, 1/2)": [39, 40, 52, 54, 66, 66, 76, 78, 86, 87, 90, 91, 94, 95, 97, 99, 114, 115, 119, 123, 126, 129, 142, 143, 146, 147, 150, 154, 157, 167, 170, 175, 183, 183, 193, 197, 210, 212, 250, 251, 256, 258, 278, 279, 285, 286, 315, 319, 353, 356, 364, 372, 374, 380, 414, 417, 425, 427, 449, 450, 462, 463, 498, 500, 506, 517, 527, 527, 528, 529, 532, 535, 543, 544, 549, 549, 586, 590, 611, 619, 622, 626, 642, 651, 653, 661, 666, 673, 685, 686, 692, 694, 698, 700, 715, 717, 743, 744, 748, 748, 797, 798, 811, 812, 861, 861, 875, 877, 886, 887, 895, 895, 923, 924, 970, 971, 1003, 1006, 1026, 1027, 1082, 1082, 1138, 1138, 1156, 1156, 1216, 1216, 1283, 1286, 1291, 1299, 1304, 1314, 1327, 1331, 1375, 1375, 1399, 1402, 1409, 1412, 1418, 1420, 1448, 1449, 1465, 1465, 1508, 1509], "q = (1/2, 1/2, 1/2)": [40, 40, 53, 53, 66, 66, 78, 78, 86, 86, 91, 91, 95, 95, 98, 98, 114, 114, 122, 122, 127, 127, 144, 144, 146, 146, 151, 151, 162, 162, 173, 173, 183, 183, 195, 195, 211, 211, 251, 251, 257, 257, 278, 278, 286, 286, 317, 317, 355, 355, 367, 367, 379, 379, 416, 416, 426, 426, 450, 450, 463, 463, 499, 499, 512, 512, 527, 527, 529, 529, 534, 534, 544, 544, 549, 549, 588, 588, 615, 615, 624, 624, 646, 646, 658, 658, 670, 670, 686, 686, 693, 693, 699, 699, 716, 716, 743, 743, 748, 748, 798, 798, 812, 812, 861, 861, 876, 876, 886, 886, 895, 895, 923, 923, 970, 970, 1004, 1004, 1026, 1026, 1082, 1082, 1138, 1138, 1156, 1156, 1216, 1216, 1284, 1284, 1294, 1294, 1310, 1310, 1330, 1330, 1375, 1375, 1400, 1400, 1411, 1411, 1419, 1419, 1449, 1449, 1465, 1465, 1509, 1509]}, "dispersion_cm-1": {"(ζ, 0, 0)": {"ζ = 0": [0, 0, 0, 15, 29, 29, 35, 47, 50, 55, 62, 65, 72, 74, 86, 86, 102, "…", 1472, 1474, 1528, 1540, 1558], "ζ = 1/4*": [21, 24, 35, 51, 54, 60, 65, 66, 68, 71, 79, 85, 88, 91, 97, "…", 1452, 1466, 1467, 1533, 1536], "ζ = 1/2": [27, 31, 43, 54, 66, 68, 72, 76, 78, 79, 88, 90, 92, 96, 106, "…", 1445, 1453, 1456, 1529, 1529]}, "(0, ζ, 0)": {"ζ = 0": [0, 0, 0, 16, 29, 29, 35, 47, 50, 55, 62, 65, 72, 74, 86, 86, 102, "…", 1412, 1470, 1471, 1523, 1523, 1555, 1555], "ζ = 1/4*": [3, 6, 10, 18, 26, 28, 37, 48, 49, 54, 63, 64, 72, 73, 86, "…", 1411, 1470, 1471, 1523, 1523, 1555, 1555], "ζ = 1/2": [6, 6, 19, 19, 24, 24, 42, 42, 52, 52, 64, 64, 72, 72, 86, 86, 107, 107, 118, 118, 127, 127, 139, 139, 151, 151, 158, 158, 168, 168, "…", 1398, 1398, 1410, 1410, 1470, 1470, 1523, 1523, 1555, 1555]}, "(0, 0, ζ)": {"ζ = 0": [0, 0, 0, 15, 29, 29, 35, 47, 50, 55, 64, 65, 72, 76, 86, 88, 102, "…", 1474, 1506, 1540, 1546, 1555], "ζ = 1/4*": [26, 28, 37, 39, 42, 55, 59, 62, 68, 71, 71, 73, 77, 80, 101, "…", 1490, 1520, 1522, 1540, 1548], "ζ = 1/2": [30, 36, 44, 47, 57, 58, 61, 63, 74, 75, 77, 79, 98, 99, 106, "…", 1489, 1511, 1525, 1535, 1549]}}, "density_of_states": {"bin_width_cm-1": 100, "percent_of_modes": [9, 14, 7, 7, 6, 6, 12, 6, 5, 6, 4, 2, 4, 5, 5, 2]}, "mean_frequency_cm-1": 628, "mean_frequency_by_element_cm-1": {"Bi": 109, "B": 903, "O": 551}, "debye_temperature_of_the_mean_frequency_K": 1205, "widest_gap_cm-1": 55, "branch_groups": [{"branches": 120, "range_cm-1": [0, 1037], "kinetic_energy_percent": {"O": 65, "B": 25}}, {"branches": 6, "range_cm-1": [1059, 1158], "kinetic_energy_percent": {"O": 70, "B": 30}}, {"branches": 2, "range_cm-1": [1213, 1216], "kinetic_energy_percent": {"B": 57, "O": 43}}, {"branches": 22, "range_cm-1": [1243, 1558], "kinetic_energy_percent": {"B": 70, "O": 30}}], "zero_point_energy_meV_per_atom": 116.9, "vibrational_free_energy_meV_per_atom": {"50 K": 117, "100 K": 115, "200 K": 107, "298 K": 94, "600 K": 29, "1000 K": -106}, "vibrational_entropy_J_per_K_mol_atoms": {"50 K": 1.7, "100 K": 4.7, "200 K": 10.1, "298 K": 14.8, "600 K": 26.6, "1000 K": 37.6}, "isochoric_heat_capacity_J_per_K_mol_atoms": {"50 K": 2.9, "100 K": 5.8, "200 K": 10.2, "298 K": 13.6, "600 K": 19.9, "1000 K": 22.7}, "isochoric_specific_heat_at_298_K_J_per_g_K": 0.458, "mean_on_site_force_constant_N_per_m": {"Bi": 228, "B": 630, "O": 423}, "rms_displacement_along_one_axis_at_298_K_Å": null, "rms_displacement_along_one_axis_at_0_K_Å": null, "rms_displacement_by_axis_at_298_K_Å": null}, "ground_state": {"method": "r²SCAN", "program": "dft", "energy_above_hull_meV_per_atom": 10, "magnetic_order": "none"}, "notes_on_the_results": {"notes": ["The mode of 6 cm⁻¹ at q = (0, 1/2, 0) is within the calculation's noise of zero, and so might be imaginary.", "The zone's boundary is listed only where a wave doubles the cell. The softest mode there has 60% of its kinetic energy on Bi, 30% on O and 10% on B, and moves the atoms mostly along a.", "A mode at Γ or on the zone's boundary is too soft, beside the calculation's noise, to be sure of its frequency or that it's real, so the displacements are unsettled and may be far off, and the sums at 50 to 200 K are less sure than the rest.", "The remaining notes are on the crystal's structure and ground state.", "The ground state's band edges weren't searched for again with spin–orbit coupling, so its gap with that may be too wide.", "Without spin–orbit coupling, a wide gap in r²SCAN of an oxide of Bi is typically within about 10% of the measured edge of absorption."]}, "run_times": {"this_property": ["r²SCAN single point, 676 runs: from 16 s (50 atoms, 48 k-points) to 2.9 min (100 atoms, 24 k-points) on 16 vCPUs, summing to 12 h.", "r²SCAN DFPT permittivity and Born charges with their ground state (50 atoms, 21 k-points, further k-points of its own for the field's response): 47 s on 16 vCPUs (AMD EPYC).", "phonopy, phonon spectrum and thermal properties from given force constants (50 atoms): 21 s on 4 vCPUs (AMD EPYC).", "phonopy, phonon density of states from given force constants (50 atoms): 7 s on 4 vCPUs (AMD EPYC).", "phonopy, phonon dispersion from given force constants (50 atoms): 2 s on 4 vCPUs (AMD EPYC).", "Together these used 196 vCPU-hours."]}}